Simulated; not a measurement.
{"material": "amorphous SiO₂/largely crystalline HfO₂ with an oxide layer of 50% Tc and 50% Y, at 3.6×10¹⁴ cations/cm²", "family": "thinner and thicker dipole layers between amorphous silica and largely crystalline hafnia", "design": {"dopant": "Tc", "codopant": "Y", "share": 50, "cations": 4}, "added_cations_1e14_per_cm2": {"Tc": 1.81, "Y": 1.81}, "method": "Learned potentials made this structure. NEP89 quenched the two films, and PET-MAD relaxed them, and then, with every mass set to 25 u, melted the middle of the stack at 5000 K, held it at 3200 K for 4.5 ps, cooled it to 1400 K in 9 ps and then to 100 K, and relaxed it. r²SCAN at 500 eV (PAW, Γ point, dipole correction) then relaxed it for up to 12 steps, towards 0.12 eV/Å. Atoms tagged 0 stayed where the potentials put them, and those tagged 2 moved as one body. The undoped stacks' and crystalline oxides' values were calculated beforehand in the DFT code, with the same PAW files. A threshold shift is the vacuum step of a blank, which is the same stack with a layer of HfO₂, less this stack's. In trials with Tc alone, at eight cations a cell, no chain of bonds joined the silica to the hafnia in 8 of 11 cells. The shift of such a cell is that of two separate faces with the oxide between them, and not of a bonded gate stack. The blank's layer has as many cations as this one. What HSE06 adds to the blank is taken from a blank with eight. No cell was tested for whether bonds still join the silica to the hafnia.", "check_against_measurements": "At this dose the method failed its check. With La, Al and Y, mean shifts from the blank were 0.165 V off, where predicting no shift gives 0.166, though the three came out in the measured order. From the stack with no layer, which wasn't the check's zero, they were 0.05 V off. The measured values were interpolated or scaled from other doses, and the other elements and quantities are unchecked at this one. No measured shift was compared for Tc. Measured with Y alone, in other stacks: −0.14 V for 0.1 nm of its oxide, and −0.22 V for 0.7 nm (Zheng et al., IEEE Transactions on Electron Devices, 2022).", "limits": "There is no silicon channel, gate metal or fixed charge, and the layer was put at the interface by hand. The potentials have no explicit long-range electrostatics. PET-MAD's energies favour large dipoles more than r²SCAN's do, so it probably exaggerates differences between layers. The slab's free faces can set its gap. The melt's height is fixed by an assumed volume for each oxide, which the added thickness mostly repeats.", "note": "This is one small glass. Its step scatters from glass to glass by 0.6 to 1.2 V, depending on the layer, so only the mean of many is a prediction. A state's shares are as the DFT code divides it among the atoms, and another division would give other shares.", "zero_of_the_shifts": "The blank only adds HfO₂ to HfO₂, which should shift nothing, yet its vacuum step lies 0.21 ± 0.05 V from that of the stack with no layer, for an unknown cause. So the zero of these shifts is unsure by about that much, and those from the blank were mostly more negative than the measured ones.", "threshold_shift_of_all_cells_V": {"mean": -0.266, "standard_error": 0.083, "cells": 114, "mean_from_the_stack_with_no_layer": -0.044}, "r2SCAN": {"vacuum_step_hafnia_less_silica_eV": -0.656, "slab_gap_eV": 0.689, "highest_filled_state_shares": {"O": 0.96, "Si": 0.0, "Hf": 0.04, "Tc": 0.0, "Y": 0.0}, "lowest_empty_state_shares": {"O": 0.45, "Si": 0.01, "Hf": 0.02, "Tc": 0.51, "Y": 0.0}, "threshold_shift_V": -0.592, "largest_force_left_eV_per_angstrom": 0.091, "dopants": {"Tc": {"effective_coordination_number": 4.35, "oxygen_bond_angstrom": 1.749, "share_of_its_oxygens_on_Si": 0.22, "share_of_its_oxygens_on_Hf": 0.56}, "Y": {"effective_coordination_number": 5.15, "oxygen_bond_angstrom": 2.25, "share_of_its_oxygens_on_Si": 0.36, "share_of_its_oxygens_on_Hf": 0.55}}, "Si_O_Si_bridges": 43, "oxygens_on_one_Si": 10, "O_O_bonds": 0}, "structure_from_the_learned_potentials": {"cell_angstrom": [10.5, 10.5, 29.0], "elements": "O O O O O O O O O O Si O O Si O Si O Si Si Si O O Si O Si Si O O O O O O O O O Si Si Si Si O O O O Si Si Si Si O O O O O O Si O Si Si Si O Si Si O O O Si O O O O O O O Hf O O Hf O O O Hf Hf O Hf O Hf Hf Hf Hf O Hf O O Hf O O O Hf Hf Hf O O O O O O O O O O O O Hf Hf O Hf Hf O O O Hf O O Hf O O O O O Hf O O O O O O Hf O O Hf O O O O Hf O Tc Y O Tc Y O O O O O O O O", "tags": "00000010100110011001011100111000000101111111001101010010101110101011111111121122221111221121212211222221111222121122121111112121212212212211222211111111111111", "positions_angstrom": [[5.554, 1.892, 6.441], [6.562, 4.452, 5.933], [10.26, 9.547, 7.878], [0.335, 1.472, 8.997], [4.855, 10.169, 7.806], [3.696, 0.195, 5.465], [8.378, 9.264, 11.487], [0.95, 10.071, 5.552], [10.33, 4.273, 15.032], [6.982, 8.707, 7.906], [5.445, 3.518, 6.735], [0.369, 6.887, 14.952], [4.343, 1.428, 12.376], [2.313, 3.588, 6.369], [0.058, 5.784, 8.144], [3.54, 7.22, 9.909], [1.238, 5.642, 12.794], [0.138, 5.9, 6.53], [1.889, 1.726, 8.601], [0.857, 7.101, 13.456], [4.656, 7.613, 8.711], [2.09, 6.792, 9.318], [1.513, 7.734, 18.457], [7.786, 3.629, 9.957], [2.177, 0.62, 5.925], [10.296, 10.442, 9.207], [5.557, 3.747, 11.354], [2.211, 9.14, 15.98], [7.706, 3.443, 12.649], [8.821, 9.131, 5.848], [3.919, 3.954, 6.277], [5.776, 3.847, 8.325], [0.394, 7.495, 6.18], [2.238, 0.575, 7.533], [6.264, 9.827, 5.665], [7.51, 10.394, 10.521], [7.304, 8.705, 6.293], [2.891, 1.587, 11.624], [0.645, 6.096, 9.593], [8.611, 2.18, 14.768], [0.281, 9.561, 10.484], [6.463, 5.834, 10.233], [3.263, 8.572, 10.759], [1.056, 4.229, 11.988], [7.601, 5.665, 6.375], [6.919, 4.729, 9.129], [2.914, 9.178, 12.233], [6.599, 0.056, 13.227], [7.612, 5.646, 7.998], [4.014, 5.98, 10.845], [9.173, 5.46, 5.929], [2.191, 0.153, 12.072], [2.057, 3.175, 7.916], [10.387, 9.056, 6.336], [4.308, 9.351, 13.005], [5.102, 0.3, 6.321], [5.439, 5.41, 11.443], [5.566, 8.991, 8.671], [0.815, 4.723, 10.454], [5.029, 0.279, 13.406], [7.019, 2.98, 11.258], [7.103, 7.134, 5.838], [5.737, 6.025, 12.884], [1.957, 2.213, 5.503], [9.818, 8.44, 11.192], [1.336, 4.87, 6.019], [6.139, 9.626, 10.075], [8.674, 0.178, 9.436], [2.157, 3.014, 12.066], [10.045, 7.093, 10.322], [2.807, 1.614, 9.966], [7.09, 1.375, 11.054], [6.041, 10.248, 19.541], [7.78, 2.943, 17.197], [8.472, 7.1, 19.96], [1.336, 7.194, 22.003], [2.939, 4.102, 17.853], [2.855, 6.927, 18.021], [8.336, 5.829, 23.478], [10.086, 4.529, 23.107], [4.839, 1.945, 22.006], [4.839, 5.826, 23.475], [9.989, 5.845, 19.349], [10.371, 1.617, 17.471], [9.533, 5.965, 16.168], [4.033, 9.714, 16.355], [6.584, 9.778, 23.105], [6.589, 4.533, 23.106], [4.547, 0.5, 14.949], [6.734, 6.323, 19.234], [6.585, 8.306, 21.713], [0.908, 4.42, 19.669], [1.336, 1.944, 22.007], [1.264, 7.019, 19.919], [1.335, 8.634, 23.528], [8.334, 0.576, 23.482], [0.755, 10.296, 16.765], [10.317, 2.844, 19.058], [10.084, 9.78, 23.106], [3.087, 3.055, 21.721], [10.087, 3.056, 21.719], [8.333, 8.635, 23.525], [4.84, 3.386, 23.532], [6.683, 8.5, 18.792], [8.528, 2.235, 19.87], [4.813, 6.931, 19.921], [9.267, 9.665, 17.466], [4.833, 0.576, 23.478], [10.086, 8.305, 21.716], [3.086, 8.307, 21.716], [9.922, 4.653, 17.64], [8.336, 7.194, 22.0], [3.433, 5.571, 19.385], [10.023, 0.13, 15.216], [4.835, 7.194, 22.001], [3.088, 4.529, 23.108], [1.362, 1.766, 19.834], [1.337, 5.825, 23.476], [0.127, 7.161, 17.731], [6.87, 3.05, 18.87], [1.559, 9.353, 18.647], [2.075, 8.095, 13.092], [8.491, 1.097, 16.745], [8.002, 4.683, 19.379], [8.337, 3.386, 23.532], [7.686, 6.516, 17.291], [10.084, 5.777, 21.52], [2.547, 0.881, 17.307], [8.336, 1.943, 22.007], [4.39, 9.843, 18.442], [1.336, 3.383, 23.535], [3.079, 0.528, 21.521], [4.778, 1.516, 19.846], [3.086, 5.778, 21.521], [10.082, 0.527, 21.522], [2.895, 0.576, 19.216], [4.836, 8.634, 23.529], [6.584, 0.528, 21.521], [7.571, 8.636, 16.971], [8.049, 5.04, 14.784], [1.333, 0.575, 23.48], [6.588, 5.778, 21.518], [6.589, 3.056, 21.718], [3.085, 9.781, 23.106], [5.349, 4.656, 18.952], [4.037, 3.62, 16.575], [8.426, 9.662, 13.986], [5.465, 8.267, 16.09], [8.997, 3.658, 14.025], [6.225, 6.523, 14.897], [10.103, 7.99, 12.734], [10.192, 3.528, 12.584], [7.076, 0.774, 18.34], [3.155, 3.0, 15.306], [7.326, 10.284, 15.807], [8.146, 7.763, 15.134], [4.927, 4.982, 15.958], [5.138, 2.456, 17.17]]}, "structure_after_r2SCAN": {"cell_angstrom": [10.5, 10.5, 29.0], "elements": "O O O O O O O O O O Si O O Si O Si O Si Si Si O O Si O Si Si O O O O O O O O O Si Si Si Si O O O O Si Si Si Si O O O O O O Si O Si Si Si O Si Si O O O Si O O O O O O O Hf O O Hf O O O Hf Hf O Hf O Hf Hf Hf Hf O Hf O O Hf O O O Hf Hf Hf O O O O O O O O O O O O Hf Hf O Hf Hf O O O Hf O O Hf O O O O O Hf O O O O O O Hf O O Hf O O O O Hf O Tc Y O Tc Y O O O O O O O O", "tags": "00000010100110011001011100111000000101111111001101010010101110101011111111121122221111221121212211222221111222121122121111112121212212212211222211111111111111", "positions_angstrom": [[5.554, 1.892, 6.441], [6.562, 4.452, 5.933], [10.26, 9.547, 7.878], [0.335, 1.472, 8.997], [4.855, 10.169, 7.806], [3.696, 0.195, 5.465], [8.406, 9.162, 11.424], [0.95, 10.071, 5.552], [10.403, 4.153, 14.851], [6.982, 8.707, 7.906], [5.445, 3.518, 6.735], [0.456, 6.804, 14.852], [4.418, 1.381, 12.265], [2.313, 3.588, 6.369], [0.058, 5.784, 8.144], [3.549, 7.23, 9.89], [1.303, 5.601, 12.706], [0.138, 5.9, 6.53], [1.889, 1.726, 8.601], [0.937, 7.061, 13.366], [4.656, 7.613, 8.711], [2.117, 6.785, 9.282], [1.546, 7.669, 18.251], [7.807, 3.651, 9.95], [2.177, 0.62, 5.925], [10.296, 10.442, 9.207], [5.562, 3.76, 11.337], [2.302, 9.138, 15.748], [7.729, 3.333, 12.604], [8.821, 9.131, 5.848], [3.919, 3.954, 6.277], [5.776, 3.847, 8.325], [0.394, 7.495, 6.18], [2.238, 0.575, 7.533], [6.264, 9.827, 5.665], [7.495, 10.357, 10.555], [7.304, 8.705, 6.293], [2.935, 1.561, 11.593], [0.697, 6.065, 9.564], [8.719, 2.111, 14.614], [0.316, 9.54, 10.46], [6.466, 5.843, 10.219], [3.26, 8.608, 10.69], [1.106, 4.191, 11.91], [7.601, 5.665, 6.375], [6.919, 4.729, 9.129], [2.958, 9.173, 12.184], [6.696, -0.042, 12.968], [7.612, 5.646, 7.998], [4.014, 6.004, 10.85], [9.173, 5.46, 5.929], [2.226, 0.146, 12.08], [2.057, 3.175, 7.916], [10.387, 9.056, 6.336], [4.369, 9.314, 12.93], [5.102, 0.3, 6.321], [5.44, 5.425, 11.42], [5.566, 8.991, 8.671], [0.903, 4.672, 10.374], [5.14, 0.229, 13.265], [6.995, 2.961, 11.193], [7.103, 7.134, 5.838], [5.777, 6.02, 12.852], [1.957, 2.213, 5.503], [9.863, 8.397, 11.134], [1.336, 4.87, 6.019], [6.135, 9.588, 10.083], [8.682, 0.165, 9.481], [2.195, 2.978, 12.052], [10.096, 7.035, 10.308], [2.818, 1.597, 9.946], [7.04, 1.383, 10.932], [6.112, 10.151, 19.37], [7.804, 2.877, 17.013], [8.521, 7.005, 19.754], [1.385, 7.105, 21.799], [2.976, 4.061, 17.686], [2.873, 6.862, 17.774], [8.385, 5.739, 23.274], [10.135, 4.44, 22.903], [4.887, 1.856, 21.802], [4.887, 5.736, 23.271], [10.026, 5.756, 19.163], [10.451, 1.595, 17.252], [9.555, 5.979, 16.036], [4.084, 9.741, 16.208], [6.633, 9.688, 22.901], [6.638, 4.443, 22.902], [4.73, 0.493, 14.814], [6.768, 6.235, 19.05], [6.634, 8.216, 21.509], [0.916, 4.311, 19.476], [1.384, 1.854, 21.803], [1.356, 6.906, 19.7], [1.384, 8.545, 23.324], [8.383, 0.487, 23.278], [0.825, 10.265, 16.58], [10.362, 2.729, 18.906], [10.133, 9.69, 22.902], [3.136, 2.965, 21.517], [10.135, 2.966, 21.515], [8.382, 8.545, 23.321], [4.888, 3.296, 23.328], [6.756, 8.421, 18.639], [8.544, 2.115, 19.658], [4.844, 6.868, 19.708], [9.341, 9.65, 17.294], [4.882, 0.486, 23.273], [10.135, 8.216, 21.512], [3.135, 8.217, 21.511], [9.927, 4.627, 17.42], [8.384, 7.104, 21.796], [3.447, 5.549, 19.184], [10.142, 0.052, 15.004], [4.884, 7.104, 21.797], [3.136, 4.44, 22.904], [1.408, 1.66, 19.636], [1.386, 5.735, 23.272], [0.129, 7.126, 17.561], [6.882, 2.972, 18.684], [1.602, 9.279, 18.439], [2.154, 8.044, 13.01], [8.56, 1.066, 16.565], [8.034, 4.592, 19.187], [8.386, 3.297, 23.328], [7.681, 6.471, 17.094], [10.132, 5.687, 21.316], [2.667, 0.809, 17.13], [8.385, 1.853, 21.803], [4.438, 9.744, 18.311], [1.384, 3.294, 23.331], [3.128, 0.438, 21.317], [4.847, 1.463, 19.648], [3.135, 5.689, 21.317], [10.131, 0.438, 21.318], [2.992, 0.526, 19.057], [4.885, 8.544, 23.325], [6.632, 0.438, 21.317], [7.628, 8.636, 16.829], [8.102, 4.998, 14.63], [1.382, 0.485, 23.276], [6.637, 5.688, 21.314], [6.638, 2.967, 21.514], [3.134, 9.691, 22.902], [5.381, 4.581, 18.749], [4.098, 3.586, 16.423], [8.546, 9.583, 13.847], [5.558, 8.304, 15.975], [9.04, 3.633, 13.908], [6.257, 6.532, 14.854], [10.177, 7.955, 12.675], [10.184, 3.532, 12.421], [7.098, 0.648, 18.107], [3.226, 2.974, 15.144], [7.435, 10.248, 15.587], [8.251, 7.71, 15.03], [4.988, 4.958, 15.831], [5.185, 2.405, 17.012]]}, "run_times": ["melt and quench of 2 cells with the learned potential PET-MAD, 64 runs (158 atoms): 2,080 to 5,128 s each on 4 vCPUs (AMD EPYC, Intel Xeon).", "r²SCAN relaxation, 128 runs (158 atoms): 125 to 677 s each on 16 vCPUs (AMD EPYC, Intel Xeon).", "HSE06 single point, 3 runs (158 atoms): 720 to 1,061 s each on 16 vCPUs (AMD EPYC)."]}